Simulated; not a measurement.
{"formula": "Rb2TcI4Cl2", "space_group": "C2/m", "property": "effective masses", "method": {"name": "r²SCAN+rVV10 without spin–orbit coupling or phonons, as the bare bands' conductivity masses, averaged over each edge's carriers at 300 K", "program": "The DFT code and BoltzTraP2 26.3.1"}, "notes": ["A carrier's mass is the harmonic mean over directions.", "The distance to the next band is the least at one k-point, among the states within 0.1 eV of the edge.", "Spin–orbit coupling on its heavy atoms can change the masses markedly.", "The moments are held in their order, which a real crystal may have lost at 300 K. Another order, even of nearly the same energy, can halve or double a heavy mass.", "Values are capped at 50 mₑ. A heavier mass is only rough, and the interpolation's noise can make it far too light.", "The remaining notes are on the crystal's structure and ground state.", "Without a U, the gap in r²SCAN+rVV10 of a compound with moments on an open d shell can be several times too narrow.", "r²SCAN+rVV10 can choose the wrong magnetic order, or give one to a crystal that really has none."], "caution": "Some of these results are doubtful; see the notes after them.", "structure": {"cell": {"a": 12.942, "b": 7.867, "c": 8.001, "beta": 128.56}, "sites": [["Rb", "4i", 0.2483, 0, 0.789], ["Tc", "2a", 0, 0, 0], ["I", "8j", 0.0281, 0.2456, 0.2699], ["Cl", "4i", 0.2308, 0, 0.19]], "relaxed_in": "r²SCAN+rVV10", "starting_structure": "a calculated one from the Alexandria database"}, "values": {"electron_mass_mₑ": 7.2, "electron_masses_by_direction_mₑ": {"along b": 4.0, "along c": 6.2, "normal to the bc plane": "over 50"}, "electron_density_of_states_mass_mₑ": 7.8, "effective_density_of_conduction_states_at_300_K_per_cm3": 5.5e+20, "distance_to_the_next_conduction_band_of_its_spin_eV": 0.04, "hole_mass_mₑ": 0.86, "hole_masses_by_direction_mₑ": {"along b": 0.53, "along c": 0.67, "normal to the bc plane": 9.4}, "hole_density_of_states_mass_mₑ": 1.4, "effective_density_of_valence_states_at_300_K_per_cm3": 4e+19, "distance_to_the_next_valence_band_of_its_spin_eV": 0.25}, "ground_state": {"method": "r²SCAN+rVV10", "program": "dft", "energy_above_hull_meV_per_atom": 12, "magnetic_order": "antiferromagnetic"}, "notes_on_the_results": {"notes": ["Electrons: 4.05 mₑ along b, 6.23 along c and 130 normal to the bc plane, with a harmonic mean of 7.22. Their density-of-states mass, with all bands and valleys, is 7.79 mₑ. At the edge's own wavevector, the next band of its spin lies 0.22 eV higher. Among the states within 0.1 eV of the edge, that vertical distance falls to about 0.04 eV.", "The magnetic cell is twice as large as the crystal's primitive cell. That folds the bands, so the next band can be the same one, brought from another wavevector."], "on_the_method": {"known_error": "We have no test on magnets or on bands as narrow as its electrons', whose masses depend strongly on the functional, and whose real carriers often hop as small polarons."}}, "run_times": {"this_property": ["r²SCAN+rVV10 single point with band energies, 5 runs (18 atoms, 64 k-points, spin-polarised): from 76 s (bands at 46 k-points) to 3.4 min (bands at 320 k-points) on 16 vCPUs (Intel Xeon), summing to 11 min.", "BoltzTraP2, band interpolation and Boltzmann transport (18 atoms, 14 bands, 567 irreducible k-points): 6 s on 4 vCPUs (Intel Xeon).", "Together these used 3.1 vCPU-hours."]}}